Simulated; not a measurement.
{"formula": "Cd3BeSe4", "space_group": "P-43m", "property": "point defect", "of": {"defect": "Li on Be's site"}, "method": {"name": "r²SCAN+rVV10 supercell at one k-point, searched from several starting structures in PBEsol, corrected for its size, and set against HSE06's band edges", "program": "VASP 6.6.1, with our DFT code for the band edges and the permittivity, and pydefect 0.10.1 for the correction", "known_error": "Twenty-four acceptors' levels were 0.26 eV from measured ones on average, and mostly too deep; formation energies were 0.5 eV off for Schottky and Frenkel pairs, nearly all in halides, and a like calculation of neutral oxygen vacancies was 0.8 eV off."}, "notes": ["Charges from +1 to −1 were calculated, in a supercell of 48 atoms whose images lie 10.1 Å apart. There, at one mean-value k-point, away from Γ, VASP relaxed nine defect structures with PBEsol, and then, with r²SCAN+rVV10, the best at each charge that the defect held. A relaxation stops, often at its first step in the second functional, once it is predicted to gain under 4 meV more in the first or 8 meV in the second, and that gain is counted. One that runs out of steps may have up to 50 meV left. The size correction (after Kumagai and Oba) uses a static permittivity of 9.6.", "Only the nearest neighbours are listed, so longer bonds may be left out.", "The remaining notes are on the crystal's structure and ground state.", "The gap in r²SCAN+rVV10 is typically 20 to 30% too narrow, by our tests."], "caution": "Some of these results are doubtful; see the notes after them.", "structure": {"cell": {"a": 5.855}, "sites": [["Cd", "3c", 0, 0.5, 0.5], ["Be", "1a", 0, 0, 0], ["Se", "4e", 0.2238, 0.2238, 0.2238]], "relaxed_in": "r²SCAN+rVV10", "starting_structure": "a calculated one from the Alexandria database"}, "values": {"host_band_gap_eV": 2.12, "stable_charges": [0, -1], "further_charges_may_be_stable": true, "transition_levels": [{"charges": "0/-1", "above_valence_band_eV": null, "below_conduction_band_eV": null}], "formation_energy_with_fermi_level_at_valence_band_top_eV": {"+1": 1.18, "0": null, "-1": 1.08}, "formation_energy_with_fermi_level_in_mid_gap_eV": 0.02, "growth_for_these_energies": {"favours_the_defect": "most", "chemical_potentials_from_elements_at_0_K_eV": {"Li": -2.13, "Be": -1.89}, "in_equilibrium_with": ["the phases into which the crystal would decompose, in its place", "elemental Se", "solid BeSe from the Materials Project", "solid Li₂Se from the Materials Project"]}}, "ground_state": {"method": "r²SCAN+rVV10", "program": "our DFT code", "energy_above_hull_meV_per_atom": 37, "magnetic_order": "none"}, "notes_on_the_results": {"notes": ["Aligned by the mean electrostatic potential, HSE06's valence-band top lies 0.27 eV below r²SCAN+rVV10's, and its conduction-band bottom 0.22 eV above r²SCAN+rVV10's, whose gap is 1.63 eV with the supercell's settings. Unless it is said below, a deep level stays put while those edges move, so its depth changes by that edge's shift.", "The level (0/−1) isn't settled: at a charge of 0, no state was found that holds its hole, but with a calculated band mass of 1.7 free-electron masses that would be bound too tightly for a hydrogen-like model. It isn't known whether the defect can turn positive.", "At a charge of −1, it has 4 Se at 2.47 to 2.51 Å, where Be had 4 Se at 2.27 Å.", "At a charge of +1 it or the atoms near it can rearrange, but the best such structure that was found misses being stable by 0.35 eV where it comes nearest: it has 4 Se at 2.38 to 2.53 Å, where Be had 4 Se at 2.27 Å, and lies 0.7 Å off the site, and two Se have formed a bond of 2.43 Å.", "These energies put the crystal 37 meV per atom above its competing phases of other formulas, so it is taken as level with them, which narrows the chemical potentials' range or fixes them.", "These further numbers aren't settled. With a calculated band mass of 1.7 free-electron masses, a hydrogen-like model would bind the hole at a charge of 0 by roughly 0.26 eV, though it doesn't hold for so tight an orbit.", "These numbers aren't settled, and are only for information. With the Fermi level at the valence-band top, the formation energy came out at 0.83 eV or less at a charge of 0. A bound isn't a run's energy, but that of the next charge with a weakly bound carrier added.", "With the Fermi level less than 1.04 eV below the conduction-band bottom its energy is below zero, so it would form until it had pushed the Fermi level back."]}, "run_times": {"this_property": ["Our DFT code, r²SCAN single point, 2 runs (8 atoms): 6 s (54 k-points) and 11 s (256 k-points) on 4 vCPUs (AMD EPYC).", "Our DFT code, r²SCAN single point with band energies, 2 runs (8 atoms, 54 k-points): 7 s (bands at 6 k-points) and 8 s (bands at 19 k-points) on 4 vCPUs (AMD EPYC).", "Our DFT code, HSE06 single point with band energies (8 atoms, 54 k-points, bands at 1 k-point): 24 s on 16 vCPUs (AMD EPYC).", "Our DFT code, r²SCAN single point with band energies (8 atoms, 5×5×5 k-mesh, bands at 4 k-points): 7 s on 4 vCPUs (AMD EPYC).", "Our DFT code, r²SCAN DFPT Γ-point phonons, permittivity and Born charges with their ground state (8 atoms, 5×5×5 k-mesh, further k-points of its own for the field's response): 39 s on 16 vCPUs (AMD EPYC).", "pydefect, finite-size charge corrections, 11 runs: 2 s each on 4 vCPUs (AMD EPYC), summing to 22 s.", "Its runs, timed or not, include those on the perfect crystal, and any on an element, but not those behind its hull of competing phases."]}}